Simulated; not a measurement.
{"formula": "NaYbS2", "space_group": "R-3m", "property": "relaxed structure and ground state", "method": {"name": "optB88-vdW", "program": "VASP 6.6.1", "in_general": "The crystal is relaxed with density functional theory in VASP, a plane-wave PAW code, using optB88-vdW, a nonlocal van der Waals functional, with spin. DFT starts from a learned potential's guess (PET-MAD or PET-OMat) where that lies near the starting structure, and from the starting structure too where the guess goes far. A few collinear magnetic orders are tried wherever a moment survives, and the relaxation keeps the starting symmetry unless such an order lowers it. All this is at 0 K, for perfectly ordered crystals, without zero-point energy, spin–orbit coupling or a Hubbard U. VASP gives the energies, forces and stresses, and our own optimiser moves the atoms and the cell, with the stress corrected for the finite cutoff.", "caveats": ["The ground state's runs didn't search the filling of the open d or f shell, so a state of lower energy, perhaps with a gap, may have been missed."]}, "notes": ["Yb's 4f electrons are in the valence. Functionals often place such levels poorly, and we haven't tested optB88-vdW on them."], "caution": "Some of these results are doubtful; see the notes after them.", "values": {"volume_Å3_per_atom": 22.08, "density_g_per_cm3": 4.89, "formation_energy_eV_per_atom": -1.729, "band_gap_eV": 0.0, "magnetic_order": "antiferromagnetic", "net_spin_moment_μB_per_formula_unit": 0.0, "largest_atomic_spin_moment_μB": 0.5}, "structure": {"cell": {"a": 3.944, "c": 19.672}, "sites": [["Na", "3a", 0, 0, 0], ["Yb", "3b", 0, 0, 0.5], ["S", "6c", 0, 0, 0.2428]], "relaxed_in": "optB88-vdW", "starting_structure": "a measured one from the Crystallography Open Database", "before_relaxation": {"space_group": "R-3m", "cell": {"a": 3.901, "c": 19.736}, "sites": [["Na", "3a", 0, 0, 0], ["Yb", "3b", 0, 0, 0.5], ["S", "6c", 0, 0, 0.2428]]}}, "measured": ["Measured at 293 K: a = 3.901 Å and c = 19.736 Å (Schleid and Lissner, European Journal of Solid State and Inorganic Chemistry 30, 829, 1993; COD 4030532). The relaxed volume is 1.9% larger. In the measured cell, the relaxed fractional coordinates put every atom within 0.01 Å of its measured place."], "notes_on_the_results": {"notes": ["Relaxed NaYbS₂: space group R-3m, 4 atoms in the primitive cell, 22.08 Å³ per atom, 4.89 g/cm³", "Neighbours: Na has 6 S at 2.89 Å [NaS₆ octahedron, angles 86 to 94°]. Yb has 6 S at 2.73 Å [YbS₆ octahedron]. S has 3 Yb at 2.73 Å and 3 Na at 2.89 Å. The shortest Na–Na distance is 3.94 Å, Yb–Yb 3.94 Å and Na–Yb 3.99 Å.", "Formation energy: −1.729 eV per atom, from bcc Na (space group Im-3m), fcc Yb (space group Fm-3m) and orthorhombic S₈ (space group Fddd).", "Magnetism: undecided, since the lowest states are too close to rank with confidence. One has a net moment of 0.7 μB per formula unit, and the results here are for another, which is antiferromagnetic, with no net moment. Spins are parallel out to 6.83 Å, and opposed in all of the Yb–Yb pairs at 6.94 Å and in none at 7.89 Å. The spins form alternating (001) layers, 6.6 Å apart. The moments within atomic spheres, whose radii are about 0.4 of each atom's shortest bond and so grow with it, are Yb ±0.50, S ±0.08 μB.", "This is the lowest state found from 12 collinear starts. On the structure relaxed from parallel spins, rougher runs with fewer k-points give the states these energies in meV per Yb, by the share of Yb–Yb pairs that are opposed: this order (none at 3.94 Å, none at 6.83 Å and all at 6.94 Å), −3.5; parallel, 0; 2/3 at 3.94 Å, 2/3 at 6.83 Å and 1/3 at 6.94 Å, +6.4; 2/3 at 3.94 Å, 2/3 at 6.83 Å and 2/3 at 6.94 Å, +6.6. With the full k-points, and relaxed only where that promised a gain, this state lies 2.1 meV per Yb below parallel spins. Relaxing this order promised next to no gain, so its structure is the one to which the parallel start relaxed. The list leaves out further states, from +8.7 up.", "Band gap (optB88-vdW): none, so it is a metal. The density of states at the Fermi level, averaged over about 0.1 eV, is 1.30 per eV per atom."]}, "run_times": {"this_calculation": ["VASP, optB88-vdW single point, 15 runs: from 27 s (4 atoms, 49 k-points, spin-polarised, light settings) to 6.2 min (8 atoms, 675 k-points, spin-polarised) on 16 vCPUs, summing to 34 min.", "VASP, optB88-vdW single point, 3 runs (16 atoms, 64 k-points, spin-polarised, light settings): 3.8 to 6.2 min each on 32 vCPUs (Intel Xeon), summing to 15 min.", "The learned potential PET-OMat, finite-difference Hessian to precondition DFT's relaxation, 3 runs (4 atoms): 7 to 9 s each on 4 vCPUs (Intel Xeon), summing to 25 s.", "VASP, optB88-vdW relaxation, 3 runs (4 atoms, spin-polarised): from 3.9 min (242 k-points, 5 steps) to 7.7 min (1,350 k-points, 3 steps) on 16 vCPUs, summing to 19 min.", "VASP, optB88-vdW single point with band energies (8 atoms, 675 k-points, bands at 88 k-points, spin-polarised): 6.8 min on 16 vCPUs (Intel Xeon).", "Together these used 24 vCPU-hours."]}}